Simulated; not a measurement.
{"step": "Ta(cyclo[CCHCHCHCH])* → Ta* + cyclo[CCHCHCHCH]*", "face": "TaSi₂(10-12)", "about": "Part of a network of reactions for the thermal atomic layer deposition of TaSi2 on itself. The slab was cut from the crystal at rev-vdW-DF2's lattice (a = 4.800, c = 6.586 Å), and is 7.6 Å thick, with its lowest 52% of atoms held and Si outermost. In rev-vdW-DF2 it had the lowest surface energy of 24 endings of 6 low-index faces that aren't polar, each in its smallest cell, at chemical potentials midway between those of the film's equilibria with its two neighbouring solids. In rev-vdW-DF2's tests of this slab with Cl, CO and an adatom, a finer k-mesh than the energies' moved an energy of adsorption by up to 0.009 eV (0.6%), a wider cell (where the site was the same) by 0.01 eV (0.7%), and more held layers by 0.06 eV (3.8%), where the percentages are of those energies' mean size.", "method": "Plane-wave PAW DFT in our DFT code. rev-vdW-DF2 made the structures and vibrations, from starts that learned potentials proposed, and r²SCAN+rVV10, optB88-vdW and RPBE are single points on those structures. optB88-vdW is close kin to rev-vdW-DF2, so their agreement shows little, and RPBE has no dispersion, so it binds large fragments too weakly. A star marks what is adsorbed. Each fragment is alone in its cell on a clean face, where a film that grows is crowded and rough. Energies are electronic, with no zero-point energy unless they say so. The slab is Ta27Si60, with its lowest 45 atoms held, in a cell of 1.53 nm² by 25 Å, with a dipole correction. Its k-mesh is 2×2 shifted for structures and 3×3 shifted for energies, which are extrapolated from a Gaussian smearing of 0.2 eV. Each energy had a search for lower electronic states. rev-vdW-DF2's also tested for a magnet, and the other methods have spin only where it found one. Wavenumbers are with the slab held still, so by the reduced mass the stretch of a bond to one of its atoms is too low, by up to about half where that atom is much the lighter. Reactants and products are each at their lowest found, and apart, from runs that aren't among those timed here. Atoms count as bonded within 1.22 times the sum of their covalent radii plus 0.1 Å, and hollows of different stacking aren't told apart.", "search": "The learned potential PET-MAD began 32 scans, and refined the lowest, which it also tried at 24 other places. Another learned potential climbed from 32 copies of the lowest tops. DFT tried 3 of the lowest paths, and a lower one may exist. Moves between sites and conformers are taken to be faster than the step. One calculator jumped between all these structures, which is the likely cause of any warning on its trajectory's energy.", "known_errors": ["Against 15 barriers of small molecules on Ru, Rh, Ir and NiAl, derived from measurements (three are those of functionals that match molecular beams, one of them RPBE), the mean absolute error was 0.41 eV (46% of the mean size) in rev-vdW-DF2, 0.50 (55%) in r²SCAN+rVV10, 0.35 (39%) in optB88-vdW and 0.16 (18%) in RPBE. On average rev-vdW-DF2 put the 7 from the gas 0.56 eV (77%) too low, the 5 splittings on the surface 0.29 eV (31%) too low and the 3 recombinations 0.28 eV (22%) too high. In rev-vdW-DF2, 29 differences between them of over 0.2 eV (0.87 on average) were 58% off, and 86% had the right sign. So rev-vdW-DF2 missed our pass mark (0.2 eV and 25%, with differences under 50% off and 85% right in sign). RPBE met it. Trends between faces are barely tested. No measured case had a halogen, a precursor or a large ligand, or was on Mo or a silicide.", "In all 26 whole reactions that were checked against tabulated enthalpies (of metal halides, carbonyls and RuO₄), all four methods put the way from the gaseous precursor to the film too far uphill, by a mean 1.6 to 1.9 eV a molecule (47% to 57% of the mean size). Their spread doesn't show this error, and how it's shared among the steps is unknown.", "A random 162 steps were searched again on PET-MAD alone, about three times as hard and from another seed. In rev-vdW-DF2 its top was over 0.1 eV lower (about 14% of a typical barrier) in 24, and that much higher in 11. Only 10 of the lower ones were converged saddles that lead to the products, and those were at most 0.5 eV lower.", "As a test of the program alone, VASP made r²SCAN+rVV10 single points on the same structures for 1099 steps of smaller fragments without spin. Its barriers differed from our DFT code's by a mean 0.004 eV (0.6% of their mean size), and by at most 0.03."], "outcome": "The top is a saddle that was converged on DFT's forces, with a negative curvature along its mode. DFT relaxations from its two sides gave the structures before and after it. Those could stop at 0.05 eV/Å, so either may be a shelf and no true minimum.", "top_above_the_reactants_eV": {"rev-vdW-DF2": 3.09, "r²SCAN+rVV10": 3.4, "optB88-vdW": 2.98, "RPBE": 3.11, "range": "0.42 eV, 13% of their mean size (0.42 eV without RPBE)"}, "reaction_energy_eV": {"rev-vdW-DF2": 2.03, "r²SCAN+rVV10": 2.14, "optB88-vdW": 1.98, "RPBE": 2.11, "range": "0.16 eV, 8% of their mean size (0.16 eV without RPBE)", "signs": "agree"}, "rates": {"about": "By transition-state theory, at kT/h over the highest in free energy of the top and the two sides, with no tunnelling, diffusion or count of equivalent paths. Where two fragments meet, a constant is per site, and is to be multiplied by both coverages. The adsorbate's atoms vibrate harmonically on a rigid slab, with imaginary modes and those under 50 cm⁻¹ raised to that, which understates the entropy of what is loosely bound.", "°C": [200, 300, 400], "forward": {"rev-vdW-DF2_zero_point_change_to_the_top_eV": -0.06, "rev-vdW-DF2_prefactor_over_the_top_at_300_°C_per_s": "2.9e+13", "log10_rate_constant_per_s": {"rev-vdW-DF2": [-18.9, -13.2, -9.2], "r²SCAN+rVV10": [-22.2, -15.9, -11.5], "optB88-vdW": [-17.7, -12.2, -8.3], "RPBE": [-19.1, -13.4, -9.3], "range": [4.5, 3.7, 3.2], "range_without_RPBE": [4.5, 3.7, 3.2]}}, "backward": {"rev-vdW-DF2_zero_point_change_to_the_top_eV": -0.03, "rev-vdW-DF2_prefactor_over_the_top_at_300_°C_per_s": "1.4e+13", "log10_rate_constant_per_s": {"rev-vdW-DF2": [2.0, 4.0, 5.4], "r²SCAN+rVV10": [0.0, 2.3, 4.0], "optB88-vdW": [2.7, 4.6, 5.9], "RPBE": [2.8, 4.6, 5.9], "range": [2.8, 2.3, 1.9], "range_without_RPBE": [2.7, 2.3, 1.9]}}}, "in_rev-vdW-DF2": {"apart": {"Ta(cyclo[CCHCHCHCH])*": "Ta to 5 Si and 2 Ta; C to 1 Si", "Ta*": "Ta to 5 Si and 2 Ta", "cyclo[CCHCHCHCH]*": "C to 1 Si and 1 Ta; C to 1 Si; C to 1 Ta"}, "along_the_path": {"before": {"eV_against_the_top_on_the_structures_mesh": -3.06, "parting_Ta1–C2_Å": 2.35, "bonded": "Ta to 5 Si and 2 Ta; C to 1 Si"}, "top": {"eV_against_the_top_on_the_structures_mesh": 0.0, "parting_Ta1–C2_Å": 3.27, "bonded": "Ta to 5 Si and 2 Ta; C to 1 Si"}, "after": {"eV_against_the_top_on_the_structures_mesh": -0.57, "parting_Ta1–C2_Å": 3.98, "bonded": "Ta to 5 Si and 2 Ta; C to 1 Si (×2)"}}, "at_the_top": {"bonds_to_the_slab_Å": {"Ta1–Si(s)": [2.47, 2.52, 2.61, 2.64, 2.64], "Ta1–Ta(s)": [3.01, 3.15], "C2–Si(s)": [1.84]}, "own_bonds_Å": {"C2–C3": 1.45, "C3–C5": 1.4, "C5–C7": 1.42, "C2–C9": 1.43, "C7–C9": 1.41}, "bader_charge_e": -0.31, "bader_charges_e": {"Ta1": 0.66, "C2": -0.83, "C3": -0.08, "C5": -0.04, "C7": -0.08, "C9": -0.08}, "work_function_eV": {"clean": 4.94, "with_it": 4.71}, "d_band_centre_of_the_bonded_atoms_when_clean_eV": 0.62, "largest_move_of_a_slab_atom_Å": 0.44, "wavenumbers_cm-1": "80i 53 88 107 137 138 155 214 336 566 608 725 737 810 822 838 869 998 1026 1035 1120 1156 1270 1300 1394 1404 3098 3104 3113 3124", "structure_Å": "Ta1 0.00 0.00 0.78; C2 -0.10 -3.12 1.75; C3 -1.13 -4.01 2.26; H4 -2.19 -3.77 2.32; C5 -0.53 -5.23 2.60; H6 -1.04 -6.10 3.00; C7 0.87 -5.12 2.37; H8 1.61 -5.87 2.65; C9 1.13 -3.84 1.85; H10 2.11 -3.47 1.54; Si(s) -0.13 0.13 -1.68; Ta(s) 0.64 2.67 -0.76; Ta(s) -2.47 -0.80 -0.74; Si(s) 1.68 -1.40 -0.70; Si(s) 2.38 0.90 0.06; Si(s) -0.58 -2.45 0.10; Si(s) -1.78 1.66 0.13"}}, "run_times": ["a search for a fragment's poses with the learned potential PET-MAD (97 atoms): 1,166 s on 16 vCPUs (Intel Xeon).", "a search for a step's saddles with the learned potential PET-MAD (97 atoms): 1,714 s on 16 vCPUs (Intel Xeon).", "rev-vdW-DF2 search for a saddle and its ends in our DFT code, with the learned potential PET-MAD choosing the steps, 2 runs (97 atoms): 1,298 to 2,746 s each on 16 vCPUs (AMD EPYC, Intel Xeon).", "rev-vdW-DF2 relaxation of a slab in our DFT code (87 atoms): 36 s on 16 vCPUs (AMD EPYC).", "rev-vdW-DF2 single point on a slab in our DFT code, with a search for lower electronic states, 3 runs (87 to 97 atoms): 24 to 377 s each on 16 vCPUs (AMD EPYC).", "r²SCAN+rVV10 single point on a slab in our DFT code, with a search for lower electronic states, 2 runs (87 to 97 atoms): 135 to 449 s each on 16 vCPUs (AMD EPYC, Intel Xeon).", "optB88-vdW single point on a slab in our DFT code, with a search for lower electronic states, 2 runs (87 to 97 atoms): 43 to 86 s each on 16 vCPUs (AMD EPYC).", "RPBE single point on a slab in our DFT code, with a search for lower electronic states, 2 runs (87 to 97 atoms): 48 to 180 s each on 16 vCPUs (AMD EPYC, Intel Xeon).", "searches for saddles and their ends with a learned potential, and not DFT (97 atoms): 39 s on one shared H100.", "rev-vdW-DF2 force constants of an adsorbate by finite differences in our DFT code, 2 runs (97 atoms): 579 to 1,196 s each on 16 vCPUs (AMD EPYC, Intel Xeon)."]}